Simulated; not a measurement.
{"formula": "Ca2ScGaTe5", "space_group": "Cmc2_1", "property": "Bader charges", "method": {"name": "r²SCAN+rVV10, with Bader's analysis of the density", "program": "our DFT code", "known_error": "In our tests on over 100 crystals, our DFT code's and VASP's mean charges of an element differed by 0.01 e in the median, and by about 0.3 e at most, in perchlorates, where our DFT code's match a calculation with all the electrons."}, "notes": ["Sites are numbered by element in the order of the structure's list, and are given only where an element's atoms differ by 0.05 e or more.", "A Bader charge is not an oxidation state: in a salt it's usually smaller, and in an alloy it also counts how the atoms share the space.", "Our own script averages the atoms' charges, and gives any maximum of the density on a bond between two like atoms of a non-metal or metalloid to those atoms.", "The values leave out spin–orbit coupling.", "The remaining notes are on the crystal's structure and ground state.", "Without spin–orbit coupling, a narrow gap in r²SCAN+rVV10 of a compound of Sb, Te, Hg or Tl can be too wide as well as too narrow.", "With spin–orbit coupling a gap in r²SCAN+rVV10 is usually too narrow, so it needn't be nearer the real one than the gap without."], "values": {"mean_charges_e": {"Ca": 1.5, "Sc": 1.7, "Ga": 0.66, "Te": -1.07}, "charges_of_unlike_sites_e": {"Te1": -0.69, "Te2": -1.26, "Te3": -1.08, "Te4": -1.34, "Te5": -0.99}, "mean_basin_volumes_Å3": {"Ca": 15.4, "Sc": 11.9, "Ga": 16.7, "Te": 41.8}}, "structure": {"cell": {"a": 4.19, "b": 19.127, "c": 13.39}, "sites": [["Ca", "4a", 0, 0.119, 0], ["Ca", "4a", 0, 0.1279, 0.3561], ["Sc", "4a", 0, 0.2056, 0.6529], ["Ga", "4a", 0, 0.4397, 0.2441], ["Te", "4a", 0, 0.0466, 0.6273], ["Te", "4a", 0, 0.2903, 0.004], ["Te", "4a", 0, 0.3091, 0.3107], ["Te", "4a", 0, 0.3553, 0.6746], ["Te", "4a", 0, 0.4971, 0.9115]], "relaxed_in": "r²SCAN+rVV10", "starting_structure": "a calculated one from the Alexandria database"}, "ground_state": {"method": "r²SCAN+rVV10", "program": "our DFT code", "energy_above_hull_meV_per_atom": 53, "magnetic_order": "none"}, "run_times": {"this_property": ["Our DFT code, r²SCAN+rVV10 single point with Bader charges (18 atoms, 80 k-points): 37 s on 16 vCPUs (AMD EPYC)."]}}